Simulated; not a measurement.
{"formula": "Nb3Br8", "space_group": "P-3m1", "property": "band gap", "method": {"name": "HSE06, without phonons or spin–orbit coupling", "program": "dft", "known_error": "We have no test on such magnets, and in our tests on 44 magnetic insulators of 3d metals HSE06 missed the measured gap by 0.7 eV on average."}, "notes": ["An atomic sphere holds only a third to three quarters of a 4d or 5d ion's spin.", "The remaining notes are on the crystal's structure and ground state.", "r²SCAN+rVV10 can choose the wrong magnetic order, or give one to a crystal that really has none."], "caution": "The crystal's structure or ground state is in some doubt; see the notes after the results.", "structure": {"cell": {"a": 7.09, "c": 13.031}, "sites": [["Nb", "6i", 0.4679, 0.5321, 0.246], ["Br", "2d", "1/3", "2/3", 0.0942], ["Br", "2d", "1/3", "2/3", 0.646], ["Br", "6i", 0.1633, 0.8367, 0.8637], ["Br", "6i", 0.1673, 0.8327, 0.381]], "relaxed_in": "r²SCAN+rVV10", "starting_structure": "a calculated one from the Materials Cloud three-dimensional crystals database, as copied in the data set Massive Atomic Diversity"}, "values": {"band_gap_eV": 1.15, "gap_type": "indirect", "valence_top_at": "A", "conduction_bottom_at": "M", "least_direct_gap_eV": 1.25, "least_direct_gap_at": "K", "sizes_of_the_largest_moments_within_atomic_spheres_μB": {"Nb": 0.19}}, "measured": ["Measured on Nb3Br8 (layer-dimerized low-temperature phase, R-3m): optical gap 0.37 eV (single crystal, FTIR transmission spectroscopy)."], "ground_state": {"method": "r²SCAN+rVV10", "program": "dft", "energy_above_hull_meV_per_atom": 0, "band_gap_eV": 0.57, "magnetic_order": "antiferromagnetic", "kind_of_order_is_decided_in_this_method": false}, "notes_on_the_results": {"notes": ["The remaining notes are on the crystal's structure and ground state.", "The magnetic order is undecided, since the lowest states are too close to rank with confidence.", "The gap depends on the order: in r²SCAN+rVV10 and on the same k-points, another state, with a net moment of 1.0 μB per formula unit, has a gap that is 0.15 eV narrower."]}, "run_times": {"this_property": ["HSE06 single point with band energies (22 atoms, 18 k-points, bands at 3 k-points, spin-polarised): 2.1 min on 16 vCPUs (AMD EPYC)."]}}